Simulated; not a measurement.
{"formula": "Ag2Nb(S2)(P2S6)", "space_group": "Pnma", "property": "relaxed structure and ground state", "method": {"name": "r²SCAN0", "program": "dft", "in_general": "The crystal is relaxed with density functional theory in a plane-wave PAW code, using r²SCAN0, a hybrid of r²SCAN with a quarter of exact exchange, with spin. DFT starts from a learned potential's guess (PET-MAD or PET-OMat) where that lies near the starting structure, and from the starting structure too where the guess goes far. A few collinear magnetic orders are tried wherever a moment survives, and the relaxation keeps the starting symmetry unless such an order lowers it. All this is at 0 K, for perfectly ordered crystals, without zero-point energy, spin–orbit coupling, a Hubbard U or long-range dispersion forces. Here r²SCAN relaxes each crystal first and searches its magnetic orders. r²SCAN0 then relaxes it again on a coarser k-mesh, and its energy is corrected to the usual mesh by the change that r²SCAN shows between the two. In HSE06, where we tested it, that leaves an error of about 2 meV per atom in an insulator, and up to 20 in a metal. Where both functionals give a crystal no moments and a gap of over 0.15 eV, and r²SCAN shows that the coarser mesh displaces its structure, that is corrected in the same way.", "caveats": ["Here k is in the reciprocal axes of the conventional cell. r²SCAN0 is meant for wide gaps. In our tests, those that it put under 5 eV were 0.8 eV too wide on average."]}, "values": {"volume_Å3_per_atom": 21.54, "density_g_per_cm3": 3.72, "formation_energy_eV_per_atom": -0.556, "band_gap_eV": 3.62, "least_direct_gap_eV": 3.67, "magnetic_order": "none"}, "structure": {"cell": {"a": 12.427, "b": 26.542, "c": 6.792}, "sites": [["Ag", "8d", 0.0832, 0.0572, 0.0054], ["Ag", "8d", 0.1525, 0.0413, 0.5235], ["Nb", "8d", 0.1371, 0.6965, 0.969], ["P", "8d", 0.1109, 0.6068, 0.3111], ["P", "8d", 0.1619, 0.6076, 0.6279], ["S", "4c", 0.0263, 0.25, 0.0573], ["S", "4c", 0.1994, 0.25, 0.4993], ["S", "4c", 0.2932, 0.25, 0.7384], ["S", "4c", 0.4333, 0.25, 0.2022], ["S", "8d", 0.013, 0.6649, 0.2528], ["S", "8d", 0.0271, 0.6226, 0.781], ["S", "8d", 0.0349, 0.539, 0.2849], ["S", "8d", 0.2403, 0.541, 0.6726], ["S", "8d", 0.24, 0.1658, 0.1807], ["S", "8d", 0.2439, 0.6207, 0.1509]], "relaxed_in": "r²SCAN0", "starting_structure": "a measured one from the Crystallography Open Database", "before_relaxation": {"space_group": "Pnma", "cell": {"a": 12.219, "b": 26.372, "c": 6.752}, "sites": [["Ag", "8d", 0.0848, 0.0546, 0.0133], ["Ag", "8d", 0.1493, 0.0437, 0.5078], ["Nb", "8d", 0.1325, 0.6956, 0.9667], ["P", "8d", 0.1068, 0.6064, 0.3074], ["P", "8d", 0.1576, 0.6071, 0.6257], ["S", "4c", 0.0351, 0.25, 0.0604], ["S", "4c", 0.2002, 0.25, 0.4996], ["S", "4c", 0.2977, 0.25, 0.7404], ["S", "4c", 0.4388, 0.25, 0.1957], ["S", "8d", 0.005, 0.6645, 0.251], ["S", "8d", 0.0188, 0.6228, 0.7765], ["S", "8d", 0.0309, 0.5375, 0.2804], ["S", "8d", 0.2346, 0.5393, 0.6737], ["S", "8d", 0.2417, 0.1659, 0.1764], ["S", "8d", 0.2434, 0.6213, 0.1479]]}}, "measured": ["The calculation began from the structure of COD 1509676 (Wu and Bensch, Journal of Solid State Chemistry, 2008, doi:10.1016/j.jssc.2008.11.017)."], "notes_on_the_results": {"notes": ["Relaxed Ag₂Nb(S₂)(P₂S₆): space group Pnma, 104 atoms in the primitive cell, 21.54 Å³ per atom, 3.72 g/cm³", "Neighbours: Ag1 has 4 S (3 at 2.50 to 2.65 and 1 at 3.24 Å) [AgS₄, with angles of 76 to 147°; 2 more S at 3.56 to 3.64 Å]. Ag2 has 5 S at 2.62 to 3.05 Å [distorted AgS₅ square pyramid]. Nb has 8 S at 2.46 to 2.71 Å and 1 Nb at 2.84 Å. P1 and P2 have 3 S at 2.00 to 2.04 Å and 1 P at 2.24 Å. S1, S2, S3 and S4 have 1 S at 2.00 Å and 2 Nb at 2.46 to 2.49 Å. S5 and S9 have 1 P at 2.00 Å and 1 Nb at 2.61 Å (P–S–Nb 91 to 92°). S6 and S10 have 1 P at 2.01 Å, 1 Ag at 2.62 to 2.65 Å and 1 Nb at 2.71 Å. S7 has 1 P at 2.04 Å and 4 Ag (2 at 2.50 to 2.67 and 2 at 3.05 to 3.24 Å). S8 has 1 P at 2.04 Å and 3 Ag (1 at 2.51, 1 at 2.64 and 1 at 2.73 Å). The shortest Ag–Ag distance is 3.41 Å and Ag–P 3.49 Å.", "DFT ends in this structure both from the starting structure and from a learned potential's guess. Those two relaxations were in r²SCAN, from whose result r²SCAN0 went on.", "Formation energy: −0.556 eV per atom, from fcc Ag (space group Fm-3m), bcc Nb (space group Im-3m), black P (space group Cmce; measured enthalpies usually start from red P or else from white P, which lies higher) and orthorhombic S₈ (space group Fddd).", "Magnetism: no moments.", "r²SCAN had relaxed the crystal to 21.62 Å³ per atom.", "Band gap (r²SCAN0): 3.62 eV, indirect, from Γ to a point near k = (0, 0, 0.17). At their nearest, the two edges' k-points lie 0.15 Å⁻¹ apart. The least direct gap is 3.67 eV, at a point near k = (0, 0, 0.17). On this structure r²SCAN's gap is 1.98 eV, and its least direct gap is 2.02 eV. Here k is in the reciprocal axes of the conventional cell. r²SCAN0 is meant for wide gaps. In our tests, those that it put under 5 eV were 0.8 eV too wide on average."]}, "run_times": {"this_calculation": ["The learned potential PET-MAD, first guess at the structure, which DFT may not use (104 atoms): 31 s on 4 vCPUs (AMD EPYC).", "r²SCAN single point, 4 runs (104 atoms): from 33 s (16 k-points) to 1.9 min (6 k-points, spin-polarised) on 16 vCPUs, summing to 4.6 min.", "r²SCAN single point (104 atoms, 2 k-points): 31 s on 4 vCPUs (AMD EPYC).", "r²SCAN relaxation, 2 runs (104 atoms, 6 k-points): 75 s (11 steps) and 2.6 min (13 steps) on 16 vCPUs (AMD EPYC).", "r²SCAN0 relaxation (104 atoms, 2 k-points, 10 steps): 5.1 min on 32 vCPUs (AMD EPYC).", "r²SCAN single point with band energies, 2 runs (104 atoms, 6 k-points, bands at 25 k-points): 75 to 92 s each on 16 vCPUs.", "r²SCAN0 single point with band energies (104 atoms, 4 k-points, bands at 2 k-points): 11 min on 32 vCPUs (Intel Xeon).", "Together these used 12 vCPU-hours."]}}